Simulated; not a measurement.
{"formula": "Zn12Al17", "space_group": "I-43m", "property": "relaxed structure and formation energy", "method": {"name": "r²SCAN", "program": "dft", "known_error": "On alloys and other crystals with few anions or none in our tests, it missed measured formation enthalpies by 0.05 eV per atom and volumes by 1.5% on average. Its competing phases and elements may have used any of our builds. Put on one zero, their energies agreed within 0.13 meV per atom in nine of ten, but about one magnetic run in fifty ended in another state."}, "notes": ["A learned potential took the relaxation's first steps, and DFT finished it. No distortion of lower symmetry was looked for, except any that an order of spins or orbitals brings, so the crystal may be unstable against one.", "The hull is built from a list of measured and predicted phases of these elements, in the same method. Most of those were relaxed by a learned potential and then loosely by DFT, which in a few left the potential's cell as it was.", "The states at the Fermi level are averaged over about 0.1 eV.", "A label such as Al1 counts that element's sites, in the structure's order.", "The formation energy is relative to hcp Zn and fcc Al.", "Our list of phases has no other structure of this formula, so none was compared."], "values": {"formation_energy_eV_per_atom": 0.061, "energy_above_hull_meV_per_atom": 61, "cohesive_energy_eV_per_atom": 2.65, "band_gap_eV": 0.0, "states_at_fermi_level_per_eV_per_atom": 0.3, "unenhanced_sommerfeld_coefficient_mJ_per_K2_per_mol_of_atoms": 0.7, "density_g_per_cm3": 4.59, "volume_Å3_per_atom": 15.51, "magnetic_order": "none", "dimensions_of_bonding": 3, "is_polar": false, "nearest_neighbours_Å": {"Zn–Zn": 2.56, "Zn–Al": 2.61, "Al–Al": 2.78}, "neighbours": {"Zn": "3 Zn (1 at 2.56 and 2 at 2.60 Å) and 9 Al at 2.61 to 3.31 Å", "Al1": "4 Al at 2.78 Å and 12 Zn at 3.03 Å", "Al2": "4 Al (1 at 2.78 and 3 at 2.79 Å) and 9 Zn (6 at 2.85 and 3 at 3.31 Å)", "Al3": "5 Zn (1 at 2.61, 2 at 2.69 and 2 at 2.83 Å) and 7 Al (1 at 2.79, 2 at 2.87 and 4 at 2.92 Å)"}, "lowest_mixture_of_other_formulas": [{"formula": "Al", "share_of_atoms": 0.586}, {"formula": "Zn", "share_of_atoms": 0.414}], "energy_above_that_mixture_meV_per_atom": 61}, "structure": {"cell": {"a": 9.654}, "sites": [["Zn", "24g", 0.0938, 0.0938, 0.2844], ["Al", "2a", 0, 0, 0], ["Al", "8c", 0.3335, 0.3335, 0.3335], ["Al", "24g", 0.1413, 0.1413, 0.5467]], "relaxed_in": "r²SCAN", "before_relaxation": {"source": "a calculated one from the Alexandria database", "space_group": "I-43m", "cell": {"a": 9.797}, "sites": [["Zn", "24g", 0.0947, 0.0947, 0.2853], ["Al", "2a", 0, 0, 0], ["Al", "8c", 0.3346, 0.3346, 0.3346], ["Al", "24g", 0.1401, 0.1401, 0.5491]]}}, "notes_on_the_results": {"notes": ["No lower state came from starting with parallel or opposed spins."]}, "run_times": {"relaxation_and_ground_state": ["The learned potential PET-MAD, first guess at the structure, which DFT may not use (29 atoms): 19 s on 4 vCPUs (AMD EPYC).", "r²SCAN single point, 4 runs (29 atoms): from 19 s (5×5×5 k-mesh, light settings) to 31 s (3×3×3 k-mesh, spin-polarised) on 4 vCPUs (Intel Xeon), summing to 94 s.", "r²SCAN single point, 11 runs: from 7 s (29 atoms, 6×6×6 k-mesh) to 65 s (58 atoms, 64 k-points, spin-polarised, light settings) on 16 vCPUs, summing to 4.6 min.", "r²SCAN relaxation (29 atoms, 5×5×5 k-mesh, 5 steps): 21 s on 16 vCPUs (Intel Xeon).", "r²SCAN single point with band energies (29 atoms, 5×5×5 k-mesh, bands at 29 k-points): 25 s on 16 vCPUs (Intel Xeon).", "Together these used 93 vCPU-minutes."]}}